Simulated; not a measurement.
{"formula": "Ca3Ga2P4", "space_group": "C2/c", "property": "large polarons", "method": {"name": "r²SCAN, by Fröhlich's model and Feynman's solution of it, from the band masses, the Born charges and the vibrations at Γ", "program": "dft", "known_error": "In our tests on six simple semiconductors and halides, the electrons' coupling lay within 20% of the value that follows from measurements in five (listed by Devreese, arXiv:cond-mat/0004497) and was half of it in CuCl (whose measured phonon we took from memory), and holes, edges of d or f bands and compounds of Pb, Bi or Po weren't tested."}, "notes": ["Masses are in electron masses, at the polar phonons' energy from each band edge, and α is the Fröhlich coupling. The model leaves out short-range forces, which can trap a carrier whatever its α.", "Here k is in the reciprocal vectors of the cell that is given.", "The remaining notes are on the crystal's structure and ground state.", "The gap in r²SCAN is typically 20 to 30% too narrow, by our tests."], "caution": "Some of these results are doubtful; see the notes after them.", "structure": {"cell": {"a": 12.619, "b": 9.851, "c": 6.454, "beta": 91.02}, "sites": [["Ca", "4e", 0, 0.1004, 0.25], ["Ca", "8f", 0.1215, 0.3728, 0.9759], ["Ga", "8f", 0.2026, 0.1213, 0.5918], ["P", "8f", 0.1141, 0.3279, 0.4785], ["P", "8f", 0.1539, 0.088, 0.9382]], "relaxed_in": "r²SCAN", "starting_structure": "a calculated one from the Materials Project"}, "values": {"electron_frohlich_coupling": 0.89, "electron_polaron_binding_meV": 30, "electron_polaron_mass_m_e": 0.53, "hole_frohlich_coupling": 0.744, "hole_polaron_binding_meV": 26, "hole_polaron_mass_m_e": 0.39, "mean_longitudinal_polar_phonon_meV": 33}, "ground_state": {"method": "r²SCAN", "program": "dft", "energy_above_hull_meV_per_atom": 0, "magnetic_order": "none"}, "notes_on_the_results": {"notes": ["ε∞ is 8.63 and ε₀ is 18.6, and 1/ε∞ − 1/ε₀, as a mean over directions, is 0.0614. The longitudinal polar modes that screen most lie between 13 and 48 meV. One mean stands for them only roughly.", "Electrons, at a point near k = (0.36, 0, −0.02): the conductivity mass is 0.46, and α uses ⟨√m⟩² = 0.47. Summed over the polar modes, α is 0.89, and with a mean phonon of 33 meV the length √(ħ/2mω) is 15.7 Å. The polaron is bound by 29.5 meV, and its mass is 0.53. Another valley at a point near k = (0.48, 0.01, −0.42), 0.08 eV further from the gap, is left out.", "Holes, at Γ: the conductivity mass is 0.33, and α uses ⟨√m⟩² = 0.36. Summed over the polar modes, α is 0.74, and with a mean phonon of 34 meV the length √(ħ/2mω) is 17.6 Å. The polaron is bound by 25.5 meV, and its mass is 0.39. With the band's anisotropy, the coupling is taken to add to the polaron's mass as α = 0.89 would in a round band. By direction and band, the masses run from about 0.18 to 0.56 or more, so one mass stands for them only roughly.", "With so narrow a calculated gap, ε∞ and a light band's mass can be far off, and the polarons' values with them."]}, "run_times": {"this_property": ["r²SCAN DFPT Γ-point phonons, permittivity and Born charges with their ground state (18 atoms, 72 k-points, further k-points of its own for the field's response): 3.2 min on 16 vCPUs (AMD EPYC).", "r²SCAN single point with band energies, 4 runs (18 atoms, 24 k-points): from 12 s (bands at 34 k-points) to 28 s (bands at 197 k-points) on 16 vCPUs (AMD EPYC), summing to 71 s.", "r²SCAN single point with band energies (18 atoms, 24 k-points, bands at 1 k-point): 15 s on 4 vCPUs (AMD EPYC).", "Together these used 71 vCPU-minutes."]}}